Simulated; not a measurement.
{"property": "hyperfine couplings of a paramagnetic defect, as ESR and ENDOR would see them", "host": "diamond", "formula": "C", "defect": "Al on a site of C next to Be on a site of C", "symbol": "Al_C–Be_C", "charge": 0, "spin_S": "1/2", "method": "Every coupling is calculated by DFT, and not measured, in the plane-wave PAW program VASP 6.6.1 (a patched build), with the tensors as in Szász, Hornos, Marsman and Gali (Phys. Rev. B 88, 075202). Each is under its method's name: the screened hybrid HSE06; DD-PBE0, an unscreened hybrid with a share of 1/ε∞ = 0.173 of exact exchange (with ε∞ from r²SCAN in our DFT code); the meta-GGA r²SCAN; or the GGA PBEsol. With less exact exchange a trapped carrier tends to spread further. The cell has 216 sites, on r²SCAN's lattice from our DFT code, with the Γ point alone, a cutoff of 400 eV and the PAW files Al_GW, Be_sv and C. The starting structure and the spin came from an earlier search over sites, shapes and spins, in r²SCAN and HSE06 in our DFT code. HSE06 relaxed it at that spin, aiming at forces under 0.05 eV/Å. Each method was then made self-consistent at that one structure and spin, from HSE06's orbitals. The contact term includes VASP's perturbative term for the core's polarisation at C, which VASP finds with a GGA's potential in every method. It leaves out the frozen core's polarisation at Al. The calculation is scalar-relativistic, with no spin–orbit coupling, and so has no g shift and no orbital term. It has no vibrations either. Nuclear spins, moments and abundances are from EasySpin's table, after Stone (IAEA INDC(NDS)-0658 and 0650).", "lab_check": "For nuclei other than transition-metal guests' own, the method passed its check against 73 measured couplings of 45 centres: HSE06's median error in a coupling's size was 7%, with 65 within 30%. DD-PBE0's was 7%, r²SCAN's 10% and PBEsol's 19%. HSE06's median error in 16 measured quadrupole couplings' sizes was 8%, and 58 of 71 centres had the point group of their source's model. Signs weren't checked, and many of the measured values were read from abstracts or from others' tables. Another 8 measured centres have no finished calculation.", "known_error": "In tests in HSE06 on a few centres, the largest coupling of the atom with the most spin changed by up to 7% in a cell twice as large (5 centres, in SiC, AlN, Si₃N₄ and HfO₂), by up to 3% with a higher cutoff and finer grids (9 centres), and by under 1% when relaxed further (10). In the first two of those tests, weaker couplings changed by up to 11% and 6%. All of those were at the Γ point. For five more centres in smaller cells of InGaZnO₄, In₂O₃ and ZnO, three of them at a mean-value point, the higher cutoff and finer grids changed none by over 4%. In narrower gaps the spin reaches further, and the errors are larger: for Se⁺ in Si, in PBEsol, 512 sites on a mesh changed the nearest Si's coupling by about 20%, and a weaker one by over a factor of two. Each PAW file was tested on a few small radicals or free ions, against all-electron X2C in PySCF in the same functional, with the coupling's operator by our own code. Each isotope below has VASP's error in a for the worst test with s-like spin, and for the worst with pure p or d spin, whose a comes from polarisation alone, where there was such a test. Those errors are percentages of the all-electron HSE06 value, and a positive one lies on the side away from zero. With p or d spin, much of r²SCAN's and PBEsol's difference from HSE06 in a is this error in the core's treatment, so b and the atoms' spins compare the functionals more fairly. The field gradients weren't tested in that way. Quadrupole couplings of B, Zn, Ga, Ge and In may be somewhat off. Searching 61 defects again, with three times the random moves, found a lower state at 7 of their 183 stable charges (4%).", "definitions": "Couplings are for H = S·A·I, with the state's whole spin S, and include the sign of the isotope's magnetic moment. The isotropic part a is the contact term. The axial part b is half of the dipolar principal value of largest size, so an axial tensor has a + 2b along its axis and a − b across it. At g = 2, 28.0 MHz splits a line by 1 mT. Vzz is the electric field gradient's principal value of largest size, and η is |Vxx − Vyy|/|Vzz|. In the methods other than HSE06, b and Vzz are from the principal values whose axes lie nearest to HSE06's. An atom's spin is the net spin, in electrons, of all the space that is nearer to it than to any other atom, so a vacancy's is shared among its neighbours. The parts by angular momentum are those within its PAW sphere, which misses much of a diffuse orbital and can take in some of a neighbour's. Places are in Å from the defect's middle. They and the axes are in the Cartesian frame of the primitive cell below. A small v is a vacancy.", "notes": ["The quadrupole coupling of Al may be somewhat too small, through its PAW file.", "The quadrupole coupling of Be may be somewhat too large, through its PAW file.", "In r²SCAN the a of Be is a little rough. "], "structure_in_HSE06": {"in_words": "One Be lies 0.90 Å from a 4-fold site of C, with 6 C at 1.63 to 1.89 Å and 1 Al at 1.94 Å. One Al lies 0.50 Å from a 4-fold site of C, with 6 C at 1.87 to 2.22 Å and 1 Be at 1.94 Å. Those two atoms are 1.94 Å apart.", "atoms_as_element_x_y_z_spin": ["Be -0.58 0.56 -0.55 0.01", "Al 0.58 -0.56 0.55 0.05", "C -0.97 0.96 0.98 0.01", "C -0.97 -0.98 -0.96 0.01", "C 0.96 0.96 -0.96 0.03", "C 1.78 -1.82 -0.15 0.08", "C 1.77 0.14 1.84 0.08", "C -1.85 1.84 0.00 0.00", "C -1.85 0.00 -1.83 0.00", "C -0.02 1.83 -1.83 0.00", "C -0.17 -1.83 1.85 0.37"]}, "spin_on_all_atoms_by_element": {"HSE06": {"Al": 0.05, "Be": 0.01, "C": 0.94}, "DD-PBE0": {"Al": 0.05, "Be": 0.01, "C": 0.94}, "r²SCAN": {"Al": 0.04, "Be": 0.01, "C": 0.95}, "PBEsol": {"Al": 0.05, "Be": 0.01, "C": 0.94}}, "isotopes": {"²⁷Al": {"I": "5/2", "γ/2π_MHz/T": 11.103, "Q_barn": 0.1466, "natural_abundance_percent": 100.0, "tests_on_radicals": {"with s-like spin": {"all_electron_a_in_HSE06_MHz": 640, "VASP's_error_percent": {"HSE06": -1, "r²SCAN": -5, "PBEsol": 0}}, "with pure p spin": {"all_electron_a_in_HSE06_MHz": -118, "VASP's_error_percent": {"HSE06": 4, "r²SCAN": 11, "PBEsol": -4}}, "VASP's_error_in_b_in_HSE06_percent": 0}}, "⁹Be": {"I": "3/2", "γ/2π_MHz/T": -5.983, "Q_barn": 0.0529, "natural_abundance_percent": 100.0, "tests_on_radicals": {"with s-like spin": {"all_electron_a_in_HSE06_MHz": -180, "VASP's_error_percent": {"HSE06": 0, "r²SCAN": -8, "PBEsol": 1}}, "VASP's_error_in_b_in_HSE06_percent": -4}}, "¹³C": {"I": "1/2", "γ/2π_MHz/T": 10.708, "natural_abundance_percent": 1.07, "tests_on_radicals": {"with s-like spin": {"all_electron_a_in_HSE06_MHz": 288, "VASP's_error_percent": {"HSE06": 1, "r²SCAN": 9, "PBEsol": 5}}, "with pure p spin": {"all_electron_a_in_HSE06_MHz": 83.2, "VASP's_error_percent": {"HSE06": 5, "r²SCAN": 40, "PBEsol": 19}}, "VASP's_error_in_b_in_HSE06_percent": 3}}}, "about_the_shells": "No symmetry was imposed on the runs. The approximate point group has those of the crystal's operations that keep the nearby atoms within 0.07 Å (0.2 Å in a flexible network, if its bonds match), and the main spins and their couplings within 15%, in HSE06 or on a mesh if one was run. Spins and tensors are averaged over it, since the supercell and its k-point often have less symmetry than the defect. Where they split like nuclei by more than that, the group found is too low. A shell is the nuclei of one element that lie about as far from the defect's middle and whose principal values match within about 5% of the largest, by symmetry or by chance. Its values are their mean, and its place, neighbours and axis are those of one of them. Only the defect's own atoms, those with the most spin and the most strongly coupled are given, and none that lies nearly as close to the defect's image in the next cell. The values are for one frozen structure, whose spin can be gathered on fewer atoms than ESR finds. A real centre that hops or tunnels between like distortions shows their average, and one on another of the host's sites may differ.", "approximate_point_group": "Cs", "shells": [{"nucleus": "²⁷Al", "count": 1, "role": "the defect's own", "place_Å": "0.58 -0.56 0.55", "from_the_nearest_atom_with_the_most_spin_Å": 1.97, "neighbours": "6 C at 1.87 to 2.22 Å and 1 Be at 1.94 Å", "spin_on_each_atom": {"HSE06": 0.05, "DD-PBE0": 0.049, "r²SCAN": 0.043, "PBEsol": 0.048}, "spin_in_its_sphere_in_HSE06": {"s": -0.007, "p": 0.027, "d": 0.032}, "isotropic_a_MHz": {"HSE06": -68.4, "DD-PBE0": -57.5, "r²SCAN": -44.0, "PBEsol": -23.9}, "axial_b_MHz": {"HSE06": 13.2, "DD-PBE0": 12.4, "r²SCAN": 10.5, "PBEsol": 10.2}, "principal_values_in_HSE06_MHz": [-83.1, -80.0, -42.0], "axis_of_b_in_HSE06": "0.83 0.39 -0.39", "quadrupole_coupling_eQVzz/h_MHz": {"HSE06": 10.6, "DD-PBE0": 9.95, "r²SCAN": 9.05, "PBEsol": 8.25}, "η_in_HSE06": 0.91}, {"nucleus": "⁹Be", "count": 1, "role": "the defect's own", "place_Å": "-0.58 0.56 -0.55", "from_the_nearest_atom_with_the_most_spin_Å": 3.4, "neighbours": "6 C at 1.63 to 1.89 Å and 1 Al at 1.94 Å", "spin_on_each_atom": {"HSE06": 0.008, "DD-PBE0": 0.009, "r²SCAN": 0.008, "PBEsol": 0.011}, "spin_in_its_sphere_in_HSE06": {"p": 0.008}, "isotropic_a_MHz": {"HSE06": 0.69, "DD-PBE0": 0.66, "r²SCAN": 0.84, "PBEsol": 0.62}, "axial_b_MHz": {"HSE06": -0.3, "DD-PBE0": -0.33, "r²SCAN": -0.34, "PBEsol": -0.39}, "principal_values_in_HSE06_MHz": [1.21, 0.78, 0.08], "axis_of_b_in_HSE06": "0.76 0.46 -0.46", "quadrupole_coupling_eQVzz/h_MHz": {"HSE06": 1.55, "DD-PBE0": 1.54, "r²SCAN": 1.47, "PBEsol": 1.49}, "η_in_HSE06": 0.17}, {"nucleus": "¹³C", "count": 1, "role": "the one with the most spin in HSE06", "place_Å": "-0.17 -1.83 1.85", "neighbours": "3 C at 1.50 to 1.51 Å and 1 Al at 1.97 Å", "spin_on_each_atom": {"HSE06": 0.366, "DD-PBE0": 0.342, "r²SCAN": 0.309, "PBEsol": 0.274}, "spin_in_its_sphere_in_HSE06": {"s": 0.019, "p": 0.234}, "isotropic_a_MHz": {"HSE06": 81.6, "DD-PBE0": 72.4, "r²SCAN": 81.0, "PBEsol": 51.1}, "core's_part_of_a_in_HSE06_MHz": -49.5, "axial_b_MHz": {"HSE06": 43.1, "DD-PBE0": 40.4, "r²SCAN": 37.5, "PBEsol": 32.1}, "principal_values_in_HSE06_MHz": [168, 38.9, 38.1], "axis_of_b_in_HSE06": "0.61 0.56 -0.56"}, {"nucleus": "¹³C", "count": 2, "place_Å": "1.78 -1.82 -0.15", "from_the_nearest_atom_with_the_most_spin_Å": 2.78, "neighbours": "3 C at 1.50 to 1.53 Å and 1 Al at 1.87 Å", "spin_on_each_atom": {"HSE06": 0.077, "DD-PBE0": 0.076, "r²SCAN": 0.071, "PBEsol": 0.069}, "spin_in_its_sphere_in_HSE06": {"s": 0.004, "p": 0.05}, "isotropic_a_MHz": {"HSE06": 21.3, "DD-PBE0": 19.0, "r²SCAN": 19.6, "PBEsol": 13.7}, "core's_part_of_a_in_HSE06_MHz": -10.3, "axial_b_MHz": {"HSE06": 9.5, "DD-PBE0": 9.3, "r²SCAN": 9.01, "PBEsol": 8.19}, "principal_values_in_HSE06_MHz": [40.3, 12.0, 11.6], "axis_of_b_in_HSE06": "0.69 -0.39 -0.61"}, {"nucleus": "¹³C", "count": 2, "place_Å": "-1.85 -3.55 1.76", "from_the_nearest_atom_with_the_most_spin_Å": 2.41, "neighbours": "4 C at 1.53 to 1.54 Å", "spin_on_each_atom": {"HSE06": 0.035, "DD-PBE0": 0.034, "r²SCAN": 0.033, "PBEsol": 0.03}, "spin_in_its_sphere_in_HSE06": {"s": 0.003, "p": 0.025}, "isotropic_a_MHz": {"HSE06": 18.3, "DD-PBE0": 16.9, "r²SCAN": 18.5, "PBEsol": 13.4}, "core's_part_of_a_in_HSE06_MHz": -5.13, "axial_b_MHz": {"HSE06": 5.09, "DD-PBE0": 4.91, "r²SCAN": 4.92, "PBEsol": 4.27}, "principal_values_in_HSE06_MHz": [28.4, 13.3, 13.1], "axis_of_b_in_HSE06": "0.63 0.61 -0.48"}, {"nucleus": "¹³C", "count": 1, "place_Å": "-0.06 -3.53 3.54", "from_the_nearest_atom_with_the_most_spin_Å": 2.41, "neighbours": "4 C at 1.53 to 1.55 Å", "spin_on_each_atom": {"HSE06": 0.031, "DD-PBE0": 0.03, "r²SCAN": 0.029, "PBEsol": 0.026}, "spin_in_its_sphere_in_HSE06": {"s": 0.003, "p": 0.022}, "isotropic_a_MHz": {"HSE06": 16.5, "DD-PBE0": 15.2, "r²SCAN": 17.1, "PBEsol": 12.2}, "core's_part_of_a_in_HSE06_MHz": -4.52, "axial_b_MHz": {"HSE06": 4.36, "DD-PBE0": 4.22, "r²SCAN": 4.23, "PBEsol": 3.7}, "principal_values_in_HSE06_MHz": [25.2, 12.3, 11.9], "axis_of_b_in_HSE06": "-0.53 -0.60 0.60"}, {"nucleus": "¹³C", "count": 1, "place_Å": "0.96 0.96 -0.96", "from_the_nearest_atom_with_the_most_spin_Å": 4.11, "neighbours": "3 C at 1.51 to 1.58 Å, 1 Be at 1.64 Å and 1 Al at 2.17 Å", "spin_on_each_atom": {"HSE06": 0.03, "DD-PBE0": 0.032, "r²SCAN": 0.034, "PBEsol": 0.036}, "spin_in_its_sphere_in_HSE06": {"s": 0.002, "p": 0.022}, "isotropic_a_MHz": {"HSE06": 9.25, "DD-PBE0": 9.06, "r²SCAN": 10.7, "PBEsol": 7.99}, "core's_part_of_a_in_HSE06_MHz": -4.63, "axial_b_MHz": {"HSE06": 4.12, "DD-PBE0": 4.39, "r²SCAN": 4.76, "PBEsol": 4.82}, "principal_values_in_HSE06_MHz": [17.5, 5.28, 4.99], "axis_of_b_in_HSE06": "0.58 0.58 -0.58"}, {"nucleus": "¹³C", "count": 1, "place_Å": "0.82 -2.63 2.64", "from_the_nearest_atom_with_the_most_spin_Å": 1.5, "neighbours": "4 C at 1.50 to 1.55 Å", "spin_on_each_atom": {"HSE06": 0.001, "DD-PBE0": 0.002, "r²SCAN": 0.0, "PBEsol": 0.006}, "spin_in_its_sphere_in_HSE06": {"s": -0.002, "p": -0.003}, "isotropic_a_MHz": {"HSE06": -13.2, "DD-PBE0": -11.7, "r²SCAN": -11.4, "PBEsol": -8.04}, "core's_part_of_a_in_HSE06_MHz": 0.32, "axial_b_MHz": {"HSE06": 1.43, "DD-PBE0": 1.45, "r²SCAN": 1.43, "PBEsol": 1.44}, "principal_values_in_HSE06_MHz": [-15.2, -14.0, -10.3], "axis_of_b_in_HSE06": "0.41 0.64 -0.64"}], "agreement_between_methods": {"about": "Each is against HSE06. The overlap is 1 − Σ|s − s′|/Σ(|s| + |s′|) over all atoms, and is 1 where their spins are the same. The counts and the mean are over the shells above that have a principal value of 5 MHz or more in HSE06, and the mean is of the changes' sizes, in the principal value whose axis lies nearest to that of HSE06's largest.", "DD-PBE0": {"overlap_of_the_atoms'_spins": 0.97, "shells_with_the_same_sign_of_a": "7 of 7", "same_strongest_shell": true, "mean_change_in_the_largest_principal_value_percent": 8}, "r²SCAN": {"overlap_of_the_atoms'_spins": 0.92, "shells_with_the_same_sign_of_a": "7 of 7", "same_strongest_shell": true, "mean_change_in_the_largest_principal_value_percent": 11}, "PBEsol": {"overlap_of_the_atoms'_spins": 0.88, "shells_with_the_same_sign_of_a": "7 of 7", "same_strongest_shell": true, "mean_change_in_the_largest_principal_value_percent": 28}}, "host_crystal": {"space_group": "Fd-3m", "primitive_cell_Å": ["0.0000 1.7799 -1.7799", "-1.7799 -1.7799 0.0000", "0.0000 1.7799 1.7799"], "supercell_matrix": [[-3, 0, 3], [-3, 0, -3], [-3, -6, -3]], "nearest_image_Å": 10.7}, "run_times": ["a rough start in PBEsol or PBEsol+U, an HSE06 relaxation, and the couplings in HSE06 and then in the three other methods, in VASP (216 atoms): 8,995 s on 16 vCPUs (Intel Xeon)."]}